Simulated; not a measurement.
{"formula": "Ni2B", "space_group": "I4/mcm", "property": "lattice thermal conductivity", "of": {"temperature_K": 300}, "method": {"name": "the phonons' Boltzmann equation with three-phonon, four-phonon and isotope scattering but none by electrons, and wave-like tunnelling between branches, on forces from r²SCAN", "program": "The DFT code, phono3py 4.13 and FourPhonon 1.3, with our own scripts for the force constants", "known_error": "In our test on six metals, against the lattice's part in published calculations that have the electrons' scattering, three came within 15% and three were about 2 to 4 times too high, and four carbides and nitrides that we checked for their high values were 4 to 9 times too high."}, "notes": ["The conductivity is a mean over directions, for the perfect lattice as it is at 0 K, whether or not that survives to this temperature.", "The force constants were fitted to the forces in 108 randomly displaced supercells, without the long-range forces of Born charges, which need a gap.", "In r²SCAN the crystal has no gap, or one of under 0.1 eV. Heat that electrons carry, which is most of a good metal's, is left out, and so is their scattering of phonons. In our test, InAs, InSb and black phosphorus, whose calculated gaps are under 0.1 eV, came within 13% of their measured conductivities. Cu, TiC and θ-TaN came within 15% of the lattice's part in published calculations that have that scattering, but W was 4 times as high. Al was about 2 to 3.5 times as high as published even without it.", "The strongest bonds set the cubic forces' share, which says little of a loosely held atom.", "The carriers' medians are weighted by the heat that each mode carries, and that of the free path needn't be the product of the other two. These medians follow whichever modes still carry the heat, so more scattering can raise them.", "Branches are counted from the lowest at each wavevector.", "The phonons' mesh has 1,782 wavevectors, and a listed mode's share of the heat is that of all its equivalent wavevectors together. The modes nearest Γ also stand for the longer waves that the mesh misses, so their shares, and those of the lowest frequencies, depend on the mesh.", "Tunnelling between branches is in the conductivity, and is left out of the shares of the heat and of the medians. Tunnelling isn't calculated again for any figure in grains, with one isotope or without four-phonon scattering.", "The grains' walls are taken to scatter every phonon.", "The heat capacity and the diffusivity too are the vibrations' alone.", "The supercells' electrons are smeared by 0.2 eV, which weakens any anomaly that comes from the Fermi surface.", "Wavevectors q are in the reciprocal axes of the conventional cell."], "caution": "The crystal's structure or ground state is in some doubt; see the notes after the results.", "structure": {"cell": {"a": 4.927, "c": 4.215}, "sites": [["Ni", "8h", 0.169, 0.669, 0], ["B", "4a", 0, 0, 0.25]], "relaxed_in": "r²SCAN", "starting_structure": "a measured one from the Crystallography Open Database"}, "values": {"conductivity_W_per_m_K": 15, "conductivity_by_axis_W_per_m_K": {"a": 14, "b": 14, "c": 15}, "isotopically_pure_conductivity_W_per_m_K": 16, "conductivity_in_100_nm_grains_W_per_m_K": 10, "lattice_thermal_diffusivity_mm2_per_s": 3.6, "isochoric_heat_capacity_MJ_per_m3_K": 4.0, "heat_carriers": {"median_free_path_nm": 25, "median_speed_km_per_s": 3.3, "median_lifetime_ps": 6.4, "percent_of_heat_capacity_that_carries_half_the_heat": 1.6}, "frequency_below_which_heat_is_carried_cm-1": {"50%": 124, "90%": 240}, "percent_of_heat_by_frequency_cm-1": {"0 to 50": 11, "50 to 100": 27, "100 to 150": 21, "150 to 200": 18, "200 to 250": 13, "250 to 300": 6, "over 300": 2}, "percent_of_heat_by_branch": {"1": 15, "2": 22, "3": 31, "4": 1, "5": 3, "6": 10, "7 to 18": 19}, "modes_that_carry_the_most_heat": [{"branch": 3, "at": "q = (0, 0, 1/11)", "equivalent_wavevectors": 2, "frequency_cm-1": 50, "speed_km_per_s": 6.9, "lifetime_ps": 83, "percent_of_heat": 4.4}, {"branch": 3, "at": "q = (1/9, 0, 0)", "equivalent_wavevectors": 4, "frequency_cm-1": 54, "speed_km_per_s": 7.1, "lifetime_ps": 35, "percent_of_heat": 4.2}, {"branch": 3, "at": "q = (1/9, 0, 1/11)", "equivalent_wavevectors": 8, "frequency_cm-1": 71, "speed_km_per_s": 6.6, "lifetime_ps": 15, "percent_of_heat": 2.6}, {"branch": 2, "at": "q = (1/9, 0, 0)", "equivalent_wavevectors": 4, "frequency_cm-1": 32, "speed_km_per_s": 4.2, "lifetime_ps": 51, "percent_of_heat": 2.1}, {"branch": 3, "at": "q = (2/9, 1/9, 1/11)", "equivalent_wavevectors": 16, "frequency_cm-1": 126, "speed_km_per_s": 6.2, "lifetime_ps": 8.1, "percent_of_heat": 1.9}, {"branch": 3, "at": "q = (1/9, 1/9, 0)", "equivalent_wavevectors": 4, "frequency_cm-1": 79, "speed_km_per_s": 7.1, "lifetime_ps": 18, "percent_of_heat": 1.8}, {"branch": 1, "at": "q = (1/9, 0, 0)", "equivalent_wavevectors": 4, "frequency_cm-1": 25, "speed_km_per_s": 3.3, "lifetime_ps": 61, "percent_of_heat": 1.6}, {"branch": 2, "at": "q = (1/9, 1/9, 1/11)", "equivalent_wavevectors": 8, "frequency_cm-1": 49, "speed_km_per_s": 3.7, "lifetime_ps": 29, "percent_of_heat": 1.4}], "heat_capacity_weighted_anharmonic_linewidth_percent_of_frequency": 1.5, "cubic_forces_at_classical_thermal_displacements_percent_of_harmonic": 16, "four_phonon_percent_of_heat_carrying_phonons_scattering": 10, "tunnelling_percent_of_conductivity": 1}, "measured": ["Measured: thermal conductivity 54.8 W/(m K).", "Measured: thermal conductivity 0.55 W/(cm K) (290 K)."], "ground_state": {"method": "r²SCAN", "program": "dft", "energy_above_hull_meV_per_atom": 0, "magnetic_order": "none"}, "notes_on_the_results": {"notes": ["The conductivity would be 13% higher without four-phonon scattering, and 2% lower in the relaxation-time approximation.", "Our own correction for the longest sound waves, which phono3py's mesh samples poorly, gives 10% of the conductivity.", "A separate calculation of its harmonic spectrum, by frozen waves, found no imaginary mode at its own wavevectors.", "The remaining notes are on the crystal's structure and ground state.", "Learned potentials relaxed some other structures of this formula and put them higher, and DFT didn't calculate them, so one may still be lower."]}, "run_times": {"this_property": ["Drawing of randomly displaced supercells: 1 s on 4 vCPUs (AMD EPYC).", "r²SCAN single point, 88 runs: from 12 s (24 atoms, 4×4×4 k-mesh) to 2.2 min (30 atoms, 175 k-points) on 16 vCPUs, summing to 43 min.", "r²SCAN single point, 24 runs (18 atoms): from 38 s (90 k-points) to 94 s (96 k-points) on 4 vCPUs, summing to 24 min.", "phono3py and FourPhonon, phonon Boltzmann transport with three-phonon scattering and randomly sampled four-phonon processes, after a fit of force constants to given forces (6 atoms, 1,782 three-phonon q-points): 3.2 min on 16 vCPUs (Intel Xeon).", "Together these used 14 vCPU-hours."]}}